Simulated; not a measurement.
{"formula": "SiH2Se", "space_group": "Pnna", "property": "relaxed structure and formation energy", "method": {"name": "r²SCAN+rVV10", "program": "dft", "known_error": "On molecular and organic crystals with hydrogen in our tests, none with a Hubbard U, it put 14 formation energies 0.1 eV per atom below their measured enthalpies, and made volumes 5% too small, on average. Its competing phases and elements may have used any of our builds. Put on one zero, their energies agreed within 0.13 meV per atom in nine of ten, but about one magnetic run in fifty ended in another state."}, "notes": ["A learned potential took the relaxation's first steps, and DFT finished it. No distortion of lower symmetry was looked for, except any that an order of spins or orbitals brings, so the crystal may be unstable against one.", "The hull is built from a list of measured and predicted phases of these elements, in the same method. Most of those were relaxed by a learned potential and then loosely by DFT, which in a few left the potential's cell as it was.", "The formation energy leaves out zero-point energy, which matters with so much hydrogen.", "Our list of phases has no other structure of this formula, so none was compared.", "The gap in r²SCAN+rVV10 is typically 20 to 30% too narrow, by our tests."], "values": {"formation_energy_eV_per_atom": -0.196, "energy_above_hull_meV_per_atom": 7, "cohesive_energy_eV_per_atom": 3.24, "band_gap_eV": 3.3, "gap_is_direct": true, "least_direct_gap_eV": 3.3, "density_g_per_cm3": 2.51, "volume_Å3_per_atom": 18.07, "magnetic_order": "none", "dimensions_of_bonding": 1, "is_polar": false, "nearest_neighbours_Å": {"Si–H": 1.48, "Si–Se": 2.28}, "neighbours": {"Si": "2 H at 1.48 Å (111° apart) and 2 Se at 2.28 Å (Se–Si–Se 113°) [SiH₂Se₂ tetrahedron, angles 106 to 113°]", "H": "1 Si at 1.48 Å", "Se": "2 Si at 2.28 Å (94° apart)"}, "shortest_distances_of_other_pairs_Å": {"Si–Si": 3.35}, "lowest_mixture_of_other_formulas": [{"formula": "Si2H6Se", "space_group": "P4_32_12", "share_of_atoms": 0.562, "formation_energy_eV_per_atom": -0.094, "structure_is_from": "the Materials Project"}, {"formula": "Si2H2Se3", "space_group": "P-42_1c", "share_of_atoms": 0.438, "formation_energy_eV_per_atom": -0.344, "structure_is_by_analogy": true}], "energy_above_that_mixture_meV_per_atom": 7}, "structure": {"cell": {"a": 6.268, "b": 4.422, "c": 10.431}, "sites": [["Si", "4c", 0.25, 0, 0.1294], ["H", "8e", 0.1276, 0.2144, 0.0487], ["Se", "4d", 0.4975, 0.25, 0.25]], "relaxed_in": "r²SCAN+rVV10", "before_relaxation": {"source": "a calculated one from the Alexandria database", "space_group": "Pnna", "cell": {"a": 6.4, "b": 4.561, "c": 10.652}, "sites": [["Si", "4c", 0.25, 0, 0.1328], ["H", "8e", 0.1259, 0.2051, 0.0534], ["Se", "4d", 0.4933, 0.25, 0.25]]}}, "notes_on_the_results": {"notes": ["Through its 2 H and 2 Se, Si shares corners with 2 Si (Si–Se–Si 94°).", "The strongest bonds, judged by their lengths, form chains, and the shortest contact between those is H–H at 2.68 Å. Between atoms other than H it is Se–Se at 3.86 Å.", "The formation energy is relative to diamond Si, H₂ molecules and trigonal Se.", "No moments survive from a start with parallel spins.", "The band gap is direct, at Γ."]}, "run_times": {"relaxation_and_ground_state": ["The learned potential PET-MAD, first guess at the structure, which DFT may not use (16 atoms): 10 s on 4 vCPUs (Intel Xeon).", "r²SCAN+rVV10 single point (16 atoms, 36 k-points, spin-polarised): 15 s on 4 vCPUs (Intel Xeon).", "r²SCAN+rVV10 relaxation, 2 runs (16 atoms): 3 s (126 k-points, 2 steps) and 16 s (36 k-points, 9 steps) on 16 vCPUs.", "r²SCAN+rVV10 single point with band energies (16 atoms, 36 k-points, bands at 72 k-points): 14 s on 16 vCPUs (Intel Xeon).", "r²SCAN+rVV10 single point with band energies, 2 runs (16 atoms, 36 k-points): 12 s (bands at 7 k-points) and 13 s (bands at 4 k-points) on 4 vCPUs (Intel Xeon).", "Together these used 12 vCPU-minutes."]}}